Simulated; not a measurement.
{"formula": "C14H21NO", "space_group": "P2_1", "property": "effective masses", "method": {"name": "r²SCAN+rVV10 without spin–orbit coupling or phonons, as the bare bands' conductivity masses, averaged over each edge's carriers at 300 K", "program": "The DFT code and BoltzTraP2 26.3.1"}, "notes": ["A carrier's mass is the harmonic mean over directions.", "The distance to the next band is the least at one k-point, among the states within 0.1 eV of the edge.", "A density-of-states mass gives the effective density of states at 300 K, and can lie under the conductivity mass where a band isn't parabolic.", "Values are capped at 50 mₑ. A heavier mass is only rough, and the interpolation's noise can make it far too light.", "Coordinates of k are in the reciprocal axes of the conventional cell.", "The remaining notes are on the crystal's structure and ground state.", "In a crystal of molecules, the gap in r²SCAN+rVV10 was typically 35 to 45% narrower than by G₀W₀ in our tests."], "caution": "Some of these results are doubtful; see the notes after them.", "structure": {"cell": {"a": 9.144, "b": 6.676, "c": 9.614, "beta": 101.36}, "sites": [["C", "2a", 0.0004, 0, 0.3866], ["C", "2a", 0.0402, 0.2877, 0.2305], ["C", "2a", 0.073, 0.6762, 0.7009], ["C", "2a", 0.0734, 0.8578, 0.2967], ["C", "2a", 0.1142, 0.1474, 0.1397], ["C", "2a", 0.1879, 0.9686, 0.2264], ["C", "2a", 0.2554, 0.8255, 0.1387], ["C", "2a", 0.3089, 0.1387, 0.7703], ["C", "2a", 0.3811, 0.7218, 0.1841], ["C", "2a", 0.3774, 0.2889, 0.6785], ["C", "2a", 0.4228, 0.9708, 0.8185], ["C", "2a", 0.4392, 0.5691, 0.097], ["C", "2a", 0.4668, 0.8762, 0.6864], ["C", "2a", 0.4645, 0.5409, 0.3945], ["H", "2a", 0.0124, 0.2916, 0.7866], ["H", "2a", 0.0127, 0.9134, 0.8333], ["H", "2a", 0.0294, 0.0905, 0.0514], ["H", "2a", 0.081, 0.4189, 0.5652], ["H", "2a", 0.0859, 0.0566, 0.4746], ["H", "2a", 0.1223, 0.7775, 0.6337], ["H", "2a", 0.1265, 0.3535, 0.3138], ["H", "2a", 0.129, 0.734, 0.3609], ["H", "2a", 0.1643, 0.6217, 0.7839], ["H", "2a", 0.1968, 0.2284, 0.0927], ["H", "2a", 0.1957, 0.7958, 0.031], ["H", "2a", 0.2063, 0.0725, 0.7104], ["H", "2a", 0.2763, 0.0226, 0.3125], ["H", "2a", 0.2817, 0.2147, 0.8625], ["H", "2a", 0.3162, 0.2875, 0.5686], ["H", "2a", 0.3485, 0.5069, 0.3984], ["H", "2a", 0.3674, 0.8115, 0.6193], ["H", "2a", 0.3746, 0.4406, 0.7197], ["H", "2a", 0.3809, 0.8584, 0.8828], ["H", "2a", 0.4551, 0.2529, 0.2817], ["H", "2a", 0.4747, 0.0527, 0.4962], ["O", "2a", 0.3823, 0.5258, 0.9747], ["N", "2a", 0.4664, 0.7386, 0.3262]], "relaxed_in": "r²SCAN+rVV10", "starting_structure": "a measured one from the Crystallography Open Database"}, "values": {"electron_mass_mₑ": "over 50", "electron_masses_by_direction_mₑ": {"along b": 33, "at 15° from a": 49, "at 15° from the normal to the ab plane": "over 50"}, "electron_density_of_states_mass_mₑ": 23, "effective_density_of_conduction_states_at_300_K_per_cm3": 2.7e+21, "conduction_bottom_at": "near k = (0.14, 0, −0.26)", "distance_to_the_next_conduction_band_eV": 0.0, "hole_mass_mₑ": 24, "hole_masses_by_direction_mₑ": {"along c": 16, "along b": 19, "normal to the bc plane": "over 50"}, "hole_density_of_states_mass_mₑ": 17, "effective_density_of_valence_states_at_300_K_per_cm3": 1.8e+21, "valence_top_at": "near k = (0.46, 0.27, −0.01)", "distance_to_the_next_valence_band_eV": 0.0}, "ground_state": {"method": "r²SCAN+rVV10", "program": "dft", "energy_above_hull_meV_per_atom": 133, "magnetic_order": "none"}, "notes_on_the_results": {"notes": ["The conduction band comes within 0.02 eV of its bottom at a point near k = (0.46, 0.27, −0.01) too.", "Electrons, whose edge lies at a point near k = (0.14, 0, −0.26): 33.3 mₑ along b, 49.3 at 15° from a and 220 at 15° from the normal to the ab plane, with a harmonic mean of 55. Their band comes within 0.02 eV of that edge at a point near k = (0.46, 0.27, −0.01), where the gap counts as direct. Their density-of-states mass, with all bands and valleys, is 22.6 mₑ. At the edge's own wavevector, the next band lies 0.06 eV higher. Among the states within 0.1 eV of the edge, that vertical distance falls to zero.", "Holes, whose edge lies at a point near k = (0.46, 0.27, −0.01): 16.0 mₑ along c, 19.0 along b and 110 normal to the bc plane, with a harmonic mean of 24.2. Their density-of-states mass, with all bands and valleys, is 17.2 mₑ. At the edge's own wavevector, the next band lies 0.08 eV lower. Among the states within 0.1 eV of the edge, that vertical distance falls to zero.", "A check of the slopes at some points suggests that the interpolation makes the electrons about 8% too light.", "The remaining notes are on the crystal's structure and ground state.", "Its volume ends 5% smaller than in the measured structure from which it began. The calculation leaves out thermal and zero-point expansion."], "on_the_method": {"known_error": "We have no test on crystals of molecules or on bands as narrow as its electrons' and holes', whose masses depend strongly on the functional, and whose real carriers often hop as small polarons."}}, "run_times": {"this_property": ["r²SCAN+rVV10 single point with band energies, 6 runs (74 atoms, 18 k-points): from 6 s (bands at 2 k-points) to 1.9 min (bands at 320 k-points) on 16 vCPUs, summing to 5.3 min.", "BoltzTraP2, band interpolation and Boltzmann transport (74 atoms, 4 bands, 133 irreducible k-points): 2 s on 4 vCPUs (AMD EPYC).", "Together these used 86 vCPU-minutes."]}}